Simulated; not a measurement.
{"step": "SiF2N(CH3)2* → N(CH3)2* + SiF2*", "face": "tetragonal WSi₂(112)", "about": "Part of a network of reactions for the thermal atomic layer deposition of WSi2 on itself. The slab was cut from the crystal at rev-vdW-DF2's lattice (a = 3.226, c = 7.858 Å), and is 8.4 Å thick, with its lowest 57% of atoms held and Si outermost. In rev-vdW-DF2 it had the lowest surface energy of 19 endings of 9 low-index faces that aren't polar, each in its smallest cell, at chemical potentials midway between those of the film's equilibria with its two neighbouring solids. In rev-vdW-DF2's tests of this slab with Cl, CO and an adatom, a finer k-mesh than the energies' moved an energy of adsorption by up to 0.005 eV (0.3%), a wider cell (where the site was the same) by 0.04 eV (2.4%), and more held layers by 0.09 eV (5.5%), where the percentages are of those energies' mean size. Its outer atoms shift off their symmetric places, in patterns that lie within 0.02 eV a cell of one another. The film is taken to be this form of the crystal, though it may grow in another, or be amorphous.", "method": "Plane-wave PAW DFT in our DFT code. rev-vdW-DF2 made the structures and vibrations, from starts that learned potentials proposed, and r²SCAN+rVV10, optB88-vdW and RPBE are single points on those structures. optB88-vdW is close kin to rev-vdW-DF2, so their agreement shows little, and RPBE has no dispersion, so it binds large fragments too weakly. A star marks what is adsorbed. Each fragment is alone in its cell on a clean face, where a film that grows is crowded and rough. Energies are electronic, with no zero-point energy unless they say so. The slab is W24Si60, with its lowest 48 atoms held, in a cell of 1.24 nm² by 25 Å, with a dipole correction. Its k-mesh is 2×2 shifted for structures and 3×3 for energies, which are extrapolated from a Gaussian smearing of 0.2 eV. Each energy had a search for lower electronic states. rev-vdW-DF2's also tested for a magnet, and the other methods have spin only where it found one. Wavenumbers are with the slab held still, so by the reduced mass the stretch of a bond to one of its atoms is too low, by up to about half where that atom is much the lighter. Reactants and products are each at their lowest found, and apart, from runs that aren't among those timed here. Atoms count as bonded within 1.22 times the sum of their covalent radii plus 0.1 Å, and hollows of different stacking aren't told apart.", "search": "The learned potential PET-MAD began 18 scans and 40 guesses with the bonds half made, and refined the lowest, which it also tried at 24 other places. Another learned potential climbed from 32 copies of the lowest tops. DFT tried 1 of the lowest paths, and a lower one may exist. Moves between sites and conformers are taken to be faster than the step. One calculator jumped between all these structures, which is the likely cause of any warning on its trajectory's energy.", "known_errors": ["Against 15 barriers of small molecules on Ru, Rh, Ir and NiAl, derived from measurements (three are those of functionals that match molecular beams, one of them RPBE), the mean absolute error was 0.41 eV (46% of the mean size) in rev-vdW-DF2, 0.50 (55%) in r²SCAN+rVV10, 0.35 (39%) in optB88-vdW and 0.16 (18%) in RPBE. On average rev-vdW-DF2 put the 7 from the gas 0.56 eV (77%) too low, the 5 splittings on the surface 0.29 eV (31%) too low and the 3 recombinations 0.28 eV (22%) too high. In rev-vdW-DF2, 29 differences between them of over 0.2 eV (0.87 on average) were 58% off, and 86% had the right sign. So rev-vdW-DF2 missed our pass mark (0.2 eV and 25%, with differences under 50% off and 85% right in sign). RPBE met it. Trends between faces are barely tested. No measured case had a halogen, a precursor or a large ligand, or was on Mo or a silicide.", "A random 162 steps were searched again on PET-MAD alone, about three times as hard and from another seed. In rev-vdW-DF2 its top was over 0.1 eV lower (about 14% of a typical barrier) in 24, and that much higher in 11. Only 10 of the lower ones were converged saddles that lead to the products, and those were at most 0.5 eV lower.", "As a test of the program alone, VASP made r²SCAN+rVV10 single points on the same structures for 1099 steps of smaller fragments without spin. Its barriers differed from our DFT code's by a mean 0.004 eV (0.6% of their mean size), and by at most 0.03."], "outcome": "The top is a saddle that was converged on DFT's forces, with a negative curvature along its mode. DFT relaxations from its two sides gave the structures before and after it. Those could stop at 0.05 eV/Å, so either may be a shelf and no true minimum.", "top_above_the_reactants_eV": {"rev-vdW-DF2": 0.67, "r²SCAN+rVV10": 0.83, "optB88-vdW": 0.64, "RPBE": 0.53, "range": "0.30 eV, 45% of their mean size (0.19 eV without RPBE)"}, "reaction_energy_eV": {"rev-vdW-DF2": 0.44, "r²SCAN+rVV10": 0.53, "optB88-vdW": 0.41, "RPBE": 0.11, "range": "0.42 eV, 113% of their mean size (0.12 eV without RPBE)", "signs": "agree"}, "rates": {"about": "By transition-state theory, at kT/h over the highest in free energy of the top and the two sides, with no tunnelling, diffusion or count of equivalent paths. Where two fragments meet, a constant is per site, and is to be multiplied by both coverages. The adsorbate's atoms vibrate harmonically on a rigid slab, with imaginary modes and those under 50 cm⁻¹ raised to that, which understates the entropy of what is loosely bound.", "°C": [200, 300, 400], "forward": {"rev-vdW-DF2_zero_point_change_to_the_top_eV": -0.04, "rev-vdW-DF2_prefactor_over_the_top_at_300_°C_per_s": "7.7e+12", "log10_rate_constant_per_s": {"rev-vdW-DF2": [6.1, 7.3, 8.2], "r²SCAN+rVV10": [4.4, 5.9, 7.0], "optB88-vdW": [6.5, 7.7, 8.5], "RPBE": [7.7, 8.6, 9.3], "range": [3.3, 2.7, 2.3], "range_without_RPBE": [2.1, 1.8, 1.5]}}, "backward": {"rev-vdW-DF2_zero_point_change_to_the_top_eV": 0.01, "rev-vdW-DF2_prefactor_over_the_top_at_300_°C_per_s": "2.1e+11", "log10_rate_constant_per_s": {"rev-vdW-DF2": [8.8, 9.2, 9.5], "r²SCAN+rVV10": [7.9, 8.5, 8.9], "optB88-vdW": [8.8, 9.2, 9.5], "RPBE": [6.8, 7.5, 8.1], "range": [2.0, 1.7, 1.4], "range_without_RPBE": [0.9, 0.7, 0.6]}}}, "in_rev-vdW-DF2": {"apart": {"SiF2N(CH3)2*": "N to 1 Si; Si to 1 Si and 1 W", "N(CH3)2*": "N to 1 Si", "SiF2*": "Si to 1 Si and 1 W"}, "along_the_path": {"before": {"eV_against_the_top_on_the_structures_mesh": -0.11, "parting_N5–Si10_Å": 2.02, "bonded": "N to 1 Si; Si to 2 Si"}, "top": {"eV_against_the_top_on_the_structures_mesh": 0.0, "parting_N5–Si10_Å": 2.54, "bonded": "N to 1 Si; Si to 2 Si"}, "after": {"eV_against_the_top_on_the_structures_mesh": -0.13, "parting_N5–Si10_Å": 3.51, "bonded": "N to 1 Si; Si to 2 Si"}}, "at_the_top": {"bonds_to_the_slab_Å": {"N5–Si(s)": [1.8], "Si10–Si(s)": [2.39, 2.45]}, "own_bonds_Å": {"C1–N5": 1.48, "N5–C6": 1.47, "Si10–F11": 1.61, "Si10–F12": 1.62}, "bader_charge_e": -0.67, "bader_charges_e": {"C1": 0.31, "N5": -1.39, "C6": 0.31, "Si10": 1.73, "F11": -0.85, "F12": -0.87}, "work_function_eV": {"clean": 4.63, "with_it": 4.47}, "largest_move_of_a_slab_atom_Å": 0.41, "wavenumbers_cm-1": "76i 63 90 129 146 152 181 198 215 241 253 285 295 315 378 527 777 838 901 1023 1076 1115 1127 1214 1387 1411 1422 1433 1438 1452 2893 2902 2981 2985 3028 3030", "structure_Å": "C1 0.00 0.00 2.64; H2 -0.38 0.40 3.59; H3 0.51 0.80 2.10; H4 0.73 -0.80 2.86; N5 -1.12 -0.52 1.84; C6 -1.80 -1.61 2.55; H7 -1.13 -2.48 2.67; H8 -2.11 -1.26 3.55; H9 -2.69 -1.93 2.00; Si10 -2.86 1.31 1.50; F11 -3.61 0.66 2.78; F12 -1.69 2.23 2.12; Si(s) -0.77 -0.76 0.09; Si(s) -3.44 -0.02 -0.48; Si(s) -4.24 2.70 0.12"}}, "run_times": ["a search for a fragment's poses with the learned potential PET-MAD (96 atoms): 960 s on 16 vCPUs (Intel Xeon).", "a search for a step's saddles with the learned potential PET-MAD (96 atoms): 1,441 s on 16 vCPUs (AMD EPYC).", "rev-vdW-DF2 search for a saddle and its ends in our DFT code, with the learned potential PET-MAD choosing the steps (96 atoms): 299 s on 16 vCPUs (AMD EPYC).", "rev-vdW-DF2 relaxation of a slab in our DFT code (84 atoms): 26 s on 16 vCPUs (AMD EPYC).", "rev-vdW-DF2 single point on a slab in our DFT code, with a search for lower electronic states, 3 runs (84 to 96 atoms): 16 to 213 s each on 16 vCPUs (AMD EPYC).", "r²SCAN+rVV10 single point on a slab in our DFT code, with a search for lower electronic states, 2 runs (84 to 96 atoms): 82 to 111 s each on 16 vCPUs (AMD EPYC).", "optB88-vdW single point on a slab in our DFT code, with a search for lower electronic states, 2 runs (84 to 96 atoms): 29 to 53 s each on 16 vCPUs (AMD EPYC).", "RPBE single point on a slab in our DFT code, with a search for lower electronic states, 2 runs (84 to 96 atoms): 19 to 66 s each on 16 vCPUs (AMD EPYC, Intel Xeon).", "searches for saddles and their ends with a learned potential, and not DFT (96 atoms): 31 s on one shared H100.", "rev-vdW-DF2 force constants of an adsorbate by finite differences in our DFT code, 2 runs (96 atoms): 571 to 636 s each on 16 vCPUs (AMD EPYC, Intel Xeon)."]}